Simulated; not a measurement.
{"formula": "La2RhAl3", "space_group": "R-3m", "property": "relaxed structure and formation energy", "method": {"name": "r²SCAN", "program": "dft", "known_error": "On alloys and other crystals with few anions or none in our tests, it missed measured formation enthalpies by 0.05 eV per atom and volumes by 1.5% on average. Its competing phases and elements may have used any of our builds. Put on one zero, their energies agreed within 0.13 meV per atom in nine of ten, but about one magnetic run in fifty ended in another state."}, "notes": ["A learned potential took the relaxation's first steps, and DFT finished it. No distortion of lower symmetry was looked for, except any that an order of spins or orbitals brings, so the crystal may be unstable against one.", "The hull is built from a list of measured and predicted phases of these elements, in the same method. Most of those were relaxed by a learned potential and then loosely by DFT, which in a few left the potential's cell as it was.", "In our tests the cohesive energies of 22 transition metals missed by 0.4 eV per atom on average, and a compound carries its elements' errors in proportion.", "The states at the Fermi level are averaged over about 0.1 eV.", "The formation energy is relative to double hcp La, fcc Rh and fcc Al."], "values": {"formation_energy_eV_per_atom": -0.659, "energy_above_hull_meV_per_atom": 54, "cohesive_energy_eV_per_atom": 4.67, "band_gap_eV": 0.0, "states_at_fermi_level_per_eV_per_atom": 0.49, "unenhanced_sommerfeld_coefficient_mJ_per_K2_per_mol_of_atoms": 1.16, "density_g_per_cm3": 6.12, "volume_Å3_per_atom": 20.88, "magnetic_order": "none", "dimensions_of_bonding": 3, "is_polar": false, "nearest_neighbours_Å": {"Rh–Al": 2.8, "La–Al": 3.28}, "neighbours": {"La": "9 Al (3 at 3.28 and 6 at 3.30 Å), 3 Rh at 3.30 Å and 4 La at 3.44 Å", "Rh": "6 Al at 2.80 Å and 6 La at 3.30 Å [icosahedron]", "Al": "2 Rh at 2.80 Å, 4 Al at 2.81 Å and 6 La (2 at 3.28 and 4 at 3.30 Å) [icosahedron]"}, "lowest_mixture_of_other_formulas": [{"formula": "LaRhAl2", "space_group": "Cmcm", "share_of_atoms": 0.667, "formation_energy_eV_per_atom": -0.837, "structure_is_by_analogy": true}, {"formula": "LaAl", "space_group": "Cmcm", "share_of_atoms": 0.333, "formation_energy_eV_per_atom": -0.466, "structure_is_from": "the Materials Project"}], "energy_above_that_mixture_meV_per_atom": 54}, "structure": {"cell": {"a": 5.629, "c": 13.7}, "sites": [["La", "6c", 0, 0, 0.3746], ["Rh", "3a", 0, 0, 0], ["Al", "9d", 0.5, 0, 0.5]], "relaxed_in": "r²SCAN", "before_relaxation": {"source": "a calculated one from the Alexandria database", "space_group": "R-3m", "cell": {"a": 5.649, "c": 13.703}, "sites": [["La", "6c", 0, 0, 0.3746], ["Rh", "3a", 0, 0, 0], ["Al", "9d", 0.5, 0, 0.5]]}}, "notes_on_the_results": {"notes": ["Another structure of this formula, one from Alexandria in space group P6_3/mmc, lies 26 meV per atom below the crystal. That structure has a formation energy of −0.685 eV per atom and 21.2 Å³ per atom, and is listed with 12 atoms in its primitive cell. On its own mesh of k-points, that structure's gap is zero in r²SCAN.", "No lower state came from starting with parallel or opposed spins."]}, "run_times": {"relaxation_and_ground_state": ["The learned potential PET-MAD, first guess at the structure, which DFT may not use (6 atoms): 11 s on 4 vCPUs (AMD EPYC).", "r²SCAN single point, 9 runs: from 8 s (6 atoms, 7×7×7 k-mesh, light settings) to 20 s (12 atoms, 200 k-points, spin-polarised, light settings) on 4 vCPUs (Intel Xeon), summing to 2.0 min.", "r²SCAN single point, 2 runs (12 atoms, spin-polarised, light settings): 13 s (200 k-points) and 15 s (160 k-points) on 16 vCPUs (Intel Xeon).", "r²SCAN relaxation (6 atoms, 7×7×7 k-mesh, 6 steps): 27 s on 4 vCPUs (Intel Xeon).", "r²SCAN single point with band energies (6 atoms, 7×7×7 k-mesh, bands at 189 k-points): 19 s on 4 vCPUs (Intel Xeon).", "Together these used 19 vCPU-minutes."]}}